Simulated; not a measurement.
{"formula": "BiInS3", "space_group": "Pnma", "property": "point defect", "of": {"defect": "S on In's site"}, "method": {"name": "r²SCAN+rVV10 supercell at one k-point, searched from several starting structures in PBEsol, corrected for its size, and set against HSE06's band edges", "program": "VASP 6.6.1, with our DFT code for the band edges and the permittivity, and pydefect 0.10.1 for the correction", "known_error": "This sort of defect wasn't checked systematically, but donors' levels deeper than 0.1 eV were 0.4 eV from measured ones on average, and anion vacancies' 0.6 eV; formation energies were 0.5 eV off for Schottky and Frenkel pairs, nearly all in halides, and a like calculation of neutral oxygen vacancies was 0.8 eV off."}, "notes": ["Charges from +3 to −1 were calculated, in a supercell of 60 atoms whose images lie 10.1 Å apart. There, at one mean-value k-point, away from Γ, VASP relaxed 16 defect structures with PBEsol, and then, with r²SCAN+rVV10, the best at each charge that the defect held. A relaxation stops, often at its first step in the second functional, once it is predicted to gain under 4 meV more in the first or 8 meV in the second, and that gain is counted. One that runs out of steps may have up to 50 meV left. The size correction (after Kumagai and Oba) uses a static permittivity of 18 to 35 by axis.", "The remaining notes are on the crystal's structure and ground state.", "Without spin–orbit coupling, the gap in r²SCAN+rVV10 of a compound of Pb, Bi or Po can be far wider than the real one, as it is in PbTe and Bi₂Te₃.", "With spin–orbit coupling a gap in r²SCAN+rVV10 is usually too narrow, so it needn't be nearer the real one than the gap without."], "caution": "Some of these results are doubtful; see the notes after them.", "values": {"host_band_gap_eV": 2.17, "stable_charges": [1, 0, -1], "transition_levels": [{"charges": "+1/0", "above_valence_band_eV": 1.35, "below_conduction_band_eV": 0.82}, {"charges": "0/-1", "above_valence_band_eV": 1.4, "below_conduction_band_eV": 0.78}], "formation_energy_with_fermi_level_at_valence_band_top_eV": {"+1": 0.3, "0": 1.65, "-1": 3.05}, "formation_energy_with_fermi_level_in_mid_gap_eV": 1.39, "growth_for_these_energies": {"favours_the_defect": "most", "chemical_potentials_from_elements_at_0_K_eV": {"S": 0.0, "In": -1.98}, "in_equilibrium_with": ["elemental S", "solid Bi₂S₃ from the Materials Project"]}, "opposite_growth": {"chemical_potentials_from_elements_at_0_K_eV": {"S": -0.79, "In": -0.76}, "in_equilibrium_with": ["elemental Bi", "solid Bi₃In₄S₁₀ from the Materials Project"], "adds_to_formation_energy_eV": 2.01}, "unpaired_electrons": {"+1": 0, "0": 1, "-1": 0}, "capture_of_a_carrier": {"charge_before": 0, "captures": "hole", "zero_phonon_line_eV": 1.35, "relaxation_energy_eV": 0.79, "mean_phonon_energy_meV": 14, "huang_rhys_factor": 54.7, "classical_barrier_to_nonradiative_capture_eV": 0.1, "emission_peak_if_radiative_eV": 0.56, "emission_width_at_300_K_eV": 0.48}}, "structure": {"cell": {"a": 9.333, "b": 3.903, "c": 13.11}, "sites": [["Bi", "4c", 0.0166, 0.25, 0.155], ["In", "4c", 0.1571, 0.25, 0.5428], ["S", "4c", 0.1605, 0.25, 0.9776], ["S", "4c", 0.3053, 0.25, 0.7095], ["S", "4c", 0.4965, 0.25, 0.1153]], "relaxed_in": "r²SCAN+rVV10", "starting_structure": "a calculated one from the Alexandria database"}, "ground_state": {"method": "r²SCAN+rVV10", "program": "our DFT code", "energy_above_hull_meV_per_atom": 0, "magnetic_order": "none"}, "notes_on_the_results": {"notes": ["Aligned by the mean electrostatic potential, HSE06's valence-band top lies 0.31 eV below r²SCAN+rVV10's, and its conduction-band bottom 0.15 eV above r²SCAN+rVV10's, whose gap is 1.72 eV with the supercell's settings. These values leave out spin–orbit coupling, which narrows the ground state's gap by 0.32 eV. Unless it is said below, a deep level stays put while those edges move, so its depth changes by that edge's shift.", "At a charge of +1, it has 4 S at 2.14 to 2.52 Å, where In had 6 S at 2.56 to 2.73 Å (of which 2 S are now 3.02 Å away), and lies 0.3 Å off the site. At a charge of 0, with one unpaired electron and 75% of the atoms' spin on two S, it has 2 S at 2.08 Å, where In had 6 S at 2.56 to 2.73 Å (of which 4 S are now 2.84 to 3.16 Å away), and lies 0.6 Å off the site. At a charge of −1, it has 2 S at 2.06 to 2.10 Å, where In had 6 S at 2.56 to 2.73 Å (of which 4 S are now 2.96 to 3.22 Å away), and lies 0.6 Å off the site.", "At a charge of 0 the defect can capture a hole from the valence-band top, which frees 1.35 eV. The atoms then move, by 12.7 amu^½ Å in mass-weighted distance, and give 0.79 eV to phonons, so the emission peaks at 0.56 eV. Of that relaxation, 0.13 eV is the correction for the cell's size, mostly for the ions' polarisation beyond it. The motion and its forces are only those within the cell. By the forces that set off that motion, the phonons' mean energy is 14 meV, and so the Huang–Rhys factor is 55. That makes the band 0.25 eV wide at half its height in the cold, and 0.48 eV at 300 K. The two states' parabolas cross 0.10 eV up, which is the classical barrier to capture without light. Any error in HSE06's gap passes into these energies. Stiff modes rule the phonons' mean energy, so the Huang–Rhys factor is a lower bound. In our tests in GaN, this method's emission peaks were 0.15 to 0.9 eV too low.", "The charge 0 is stable by only 0.02 eV, which is within this method's error, so it may not be stable at all. Only the nearest neighbours are listed, so longer bonds may be left out.", "The remaining notes are on the crystal's structure and ground state.", "Learned potentials relaxed some other structures of this formula and put them higher, and DFT didn't calculate them, so one may still be lower."]}, "run_times": {"this_property": ["Our DFT code, r²SCAN single point, 2 runs (20 atoms): 10 s (20 k-points) and 20 s (84 k-points) on 4 vCPUs (AMD EPYC).", "Our DFT code, r²SCAN single point with band energies, 2 runs (20 atoms, 20 k-points): 10 s (bands at 32 k-points) and 13 s (bands at 67 k-points) on 16 vCPUs (AMD EPYC).", "Our DFT code, r²SCAN single point with band energies, 3 runs (20 atoms): from 15 s (20 k-points, bands at 10 k-points) to 16 s (20 k-points, bands at 17 k-points) on 4 vCPUs (AMD EPYC), summing to 46 s.", "Our DFT code, HSE06 single point with band energies (20 atoms, 24 k-points, bands at 3 k-points): 90 s on 32 vCPUs (AMD EPYC).", "Our DFT code, r²SCAN DFPT Γ-point phonons, permittivity and Born charges with their ground state (20 atoms, 36 k-points, further k-points of its own for the field's response): 70 s on 16 vCPUs (AMD EPYC).", "pydefect, finite-size charge corrections, 17 runs: 1 to 3 s each on 4 vCPUs (AMD EPYC), summing to 41 s.", "Its runs, timed or not, include those on the perfect crystal, and any on an element, but not those behind its hull of competing phases."]}}